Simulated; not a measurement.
{"formula": "Li2PmCoH8", "space_group": "P-3m1", "property": "band gap", "method": {"name": "HSE06, without phonons or spin–orbit coupling", "program": "our DFT code", "known_error": "In our tests on eight compounds of Cr, Fe, Co or Ni without moments, HSE06's gap was always wider than the measured one, by 0.5 to 2.3 eV, about as much as it lay above plain r²SCAN's."}, "notes": ["If this gap lies between the filled and the empty d levels of Co, HSE06 may overstate it, since in pyrite it sets such levels over 1 eV farther apart than GW does (Zhang and Jiang, 2021, Front. Chem. 9, 747972).", "Real 4f levels can lie within the gap, and absorb light below it.", "The remaining notes are on the crystal's structure and ground state.", "Pm is calculated as trivalent, with its 4f electrons held in the core, so their moment and levels are left out. Its PAW file is pslibrary's, regenerated with an added f projector that was set by agreement with VASP."], "values": {"band_gap_eV": 2.08, "gap_type": "indirect", "valence_top_at": "Γ", "conduction_bottom_at": "M", "least_direct_gap_eV": 2.78, "least_direct_gap_at": "Γ"}, "structure": {"cell": {"a": 4.336, "c": 5.956}, "sites": [["Li", "2d", "1/3", "2/3", 0.3894], ["Pm", "1a", 0, 0, 0], ["Co", "1b", 0, 0, 0.5], ["H", "2d", "1/3", "2/3", 0.054], ["H", "6i", 0.1625, 0.8375, 0.6504]], "relaxed_in": "r²SCAN", "starting_structure": "a calculated one from the Alexandria database"}, "ground_state": {"method": "r²SCAN", "program": "our DFT code", "energy_above_hull_meV_per_atom": 0, "band_gap_eV": 1.41, "magnetic_order_without_4f_moments": "none"}, "run_times": {"this_property": ["Our DFT code, HSE06 single point (12 atoms, 144 k-points): 18 s on 16 vCPUs (Intel Xeon)."]}}